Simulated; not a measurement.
{"material": "Ni₂B on Ga₂AsP(001)", "family": "metallic compounds on III–V and II–VI semiconductors", "design": {"semiconductor": "Ga2AsP", "face": "(001)", "contact": "Ni2B"}, "name": "Ni₂B on Ga₂AsP(001)", "semiconductor": "Ga2AsP", "semiconductor_face": "(001)", "contact": "Ni2B", "contact_structure": "relaxed from COD 1511265", "contact_space_group": "I4/mcm", "spin": "none, so any magnetic order is left out", "terminating_element": null, "segregated_element": null, "method": "Periodic cells of alternating semiconductor and contact, each with two interfaces and its own orientation of the contact, which takes the strain. The learned potential PET-MAD chose each cell's endings and arrangement. Our DFT code then relaxed all but the semiconductor's middle in r²SCAN (PAW, 480 eV). A barrier joins r²SCAN's Fermi level to the bulk's HSE06 band edges through the electrostatic potential in that middle, with spin–orbit coupling in the valence edge. It and the interface energy are means of the cell's two interfaces. The interface energy is against the bulk semiconductor and the strained contact, whose strain energy is the learned potential's, at the chemical potentials given, which are in the middle of any range that is left free, and against the pure element for any added atoms. That with no reservoir has each cell at the potentials that favour it least, of those that the two crystals allow with the difference between the two mixed elements held as given. A relaxation has settled once its forces are under 0.12 eV/Å and the next step promises under 0.03 eV, or once they are under 0.35 eV/Å and two steps have gained under 0.03 eV.", "check_against_measurements": {"summary": "This method failed its comparison with measurements on such contacts. Against 47 published barriers of cleanly laid contacts on III–V crystals, nearly all pure metals and two on an antimony-covered face, it was 0.30 eV off (root mean square), and 0.19 eV too low on average. The difference between two contacts on one crystal was 0.22 eV off, which is worse than the 0.17 eV of predicting none, though the difference between two semiconductors under one metal did beat that. These compounds, the ordered alloys and interface energies are unchecked. So these values are this method's, and aren't known to be a real contact's.", "properties": {}}, "notes": ["arsenic's chemical potential is against its layers as r²SCAN relaxed them, which lie much further apart than in grey arsenic", "every interface is clean and at 0 K; the search lets the outer 3 to 4 Å of each crystal mix, which for a reactive metal can take up most or all of the contact, as that may be only 11 Å thick", "the search is short and can miss the lowest arrangement, and the barriers have no image lowering or band bending", "the k-mesh is shifted to leave out the zone's centre, so states at a band's very edge aren't sampled; a negative barrier means that the Fermi level lies in the band, and its size is rough", "VASP supplied the band edges' small steps from the k-mesh to the true extrema, and the spin–orbit shift", "the two mixed elements' chemical potentials differ as the energies of formation of GaAs and GaP do, or as nearly as the contact allows", "Ga₂AsP is an ordered crystal, which stands for the alloy with equal parts"], "caution": "Some of these results are doubtful; see the notes after them.", "electron_barrier_eV": 1.01, "hole_barrier_eV": 0.8, "hse06_band_gap_eV": 1.81, "interface_energy_J_per_m2": 1.22, "interface_energy_with_no_reservoir_J_per_m2": 1.65, "values_are": "means over the cells", "cells_without_a_result": 0, "barrier_standard_error_eV": 0.13, "barrier_standard_error_is": "from the difference between a cell's two interfaces", "chemical_potentials_against_the_elements_eV": {"Ga": -0.44, "As": -0.44, "P": -0.59, "Ni": -0.22, "B": -0.43}, "cells": [{"contact_face": "(101)", "contact_strains_percent": [2.2, -5.3], "area_angstrom2": 92.7, "formula": "As30B46Ga54Ni107P31", "electron_barrier_eV": 1.05, "hole_barrier_eV": 0.76, "interface_energy_J_per_m2": 1.19, "rough_electron_barriers_at_the_semiconductors_upper_and_lower_faces_from_the_field_in_its_middle_eV": [1.17, 0.92], "k_mesh": [4, 2, 1], "largest_force_eV_per_angstrom": 0.051, "relaxation_settled": true, "thickest_mixed_layer_angstrom": 0.4, "contact_atoms": 153, "contact_atoms_over_3.6_angstrom_from_the_semiconductors": 94, "structure_from_the_learned_potential": {"lattice_angstrom": [[0.0, 7.861, 0.0], [-11.791, 0.0, 0.0], [-1.897, 1.922, 40.974]], "species": ["Ni", "Ni", "Ni", "Ni", "Ni", "Ni", "Ni", "Ni", "Ni", "Ni", "Ni", "B", "B", "B", "B", "B", "B", "Ni", "Ni", "Ni", "Ni", "Ni", "Ni", "Ni", "Ni", "Ni", "Ni", "Ni", "Ni", "Ni", "Ni", "Ni", "Ni", "Ni", "P", "Ni", "P", "P", "P", "P", "P", "Ga", "Ga", "Ga", "Ga", "Ga", "Ga", "As", "As", "As", "As", "As", "As", "Ga", "Ga", "Ga", "Ga", "Ga", "Ga", "P", "P", "P", "P", "P", "P", "Ga", "Ga", "Ga", "Ga", "Ga", "Ga", "As", "As", "As", "As", "As", "As", "Ga", "Ga", "Ga", "Ga", "Ga", "Ga", "P", "P", "P", "P", "P", "P", "Ga", "Ga", "Ga", "Ga", "Ga", "Ga", "As", "As", "As", "As", "As", "As", "Ga", "Ga", "Ga", "Ga", "Ga", "Ga", "P", "P", "P", "P", "P", "P", "Ga", "Ga", "Ga", "Ga", "Ga", "Ga", "As", "As", "As", "As", "As", "As", "Ga", "Ga", "Ga", "Ga", "Ga", "Ga", "P", "P", "P", "P", "P", "P", "Ga", "Ga", "Ga", "Ga", "Ga", "Ga", "As", "As", "As", "As", "As", "As", "Ni", "Ni", "Ni", "Ni", "Ni", "Ni", "P", "Ni", "Ni", "B", "B", "Ni", "B", "Ni", "B", "Ni", "Ni", "Ni", "Ni", "Ni", "Ni", "Ni", "Ni", "B", "B", "B", "B", "B", "B", "Ni", "Ni", "Ni", "Ni", "Ni", "Ni", "Ni", "Ni", "Ni", "Ni", "Ni", "Ni", "B", "B", "B", "B", "B", "B", "Ni", "Ni", "Ni", "Ni", "Ni", "Ni", "Ni", "Ni", "Ni", "Ni", "Ni", "Ni", "B", "B", "B", "B", "B", "B", "Ni", "Ni", "Ni", "Ni", "Ni", "Ni", "Ni", "Ni", "Ni", "Ni", "Ni", "Ni", "B", "B", "B", "B", "B", "B", "Ni", "Ni", "Ni", "Ni", "Ni", "Ni", "Ni", "Ni", "Ni", "Ni", "Ni", "Ni", "B", "B", "B", "B", "B", "B", "Ni", "Ni", "Ni", "Ni", "Ni", "Ni", "Ni", "Ni", "Ni", "Ni", "Ni", "Ni", "B", "B", "B", "B", "B", "B"], "cartesian_positions_angstrom": [[-1.349, 2.947, -16.596], [-9.214, 1.653, -16.59], [-9.215, 5.581, -16.585], [-1.371, 6.872, -16.578], [-5.271, 0.375, -16.51], [-5.254, 4.243, -16.483], [-0.78, 0.921, -15.463], [-0.803, 4.854, -15.447], [-8.675, 7.511, -15.417], [-8.684, 3.577, -15.413], [-4.742, 6.227, -15.312], [-2.654, 2.132, -15.302], [-10.516, 0.798, -15.262], [-10.53, 4.721, -15.26], [-2.671, 6.068, -15.216], [-6.583, 7.364, -15.222], [-6.581, 3.424, -15.2], [-4.692, 2.251, -15.169], [-10.995, 6.686, -14.91], [-7.072, 5.4, -14.874], [-7.059, 1.467, -14.869], [-11.014, 2.758, -14.898], [-3.098, 4.109, -14.816], [-3.059, 0.224, -14.762], [-9.227, 1.477, -13.806], [-1.462, 2.559, -13.784], [-9.242, 5.398, -13.802], [-1.339, 6.57, -13.781], [-5.143, 0.238, -13.58], [-5.179, 4.169, -13.568], [-11.481, 0.699, -13.329], [-7.564, 3.454, -13.297], [-11.519, 4.615, -13.316], [-7.56, 7.414, -13.294], [-5.865, 6.114, -13.129], [-3.605, 6.062, -13.141], [-5.818, 2.178, -13.121], [-1.894, 4.527, -12.887], [-9.737, 3.395, -12.862], [-1.838, 0.6, -12.824], [-9.725, 7.326, -12.857], [-3.84, 0.189, -11.475], [-3.897, 4.118, -11.44], [-11.651, 7.78, -11.153], [-11.654, 3.861, -11.14], [-7.966, 3.752, -11.06], [-7.967, 7.679, -11.052], [-3.926, 2.103, -9.934], [-3.933, 6.048, -9.89], [-11.775, 1.914, -9.725], [-11.782, 5.85, -9.716], [-7.883, 1.808, -9.656], [-7.878, 5.736, -9.649], [-2.021, 2.014, -8.36], [-5.825, 1.968, -8.347], [-2.029, 5.943, -8.344], [-5.825, 5.9, -8.323], [-9.844, 1.928, -8.232], [-9.844, 5.858, -8.233], [-9.833, 7.829, -6.925], [-9.833, 3.898, -6.924], [-5.874, 7.868, -6.978], [-5.872, 3.926, -6.979], [-1.98, 7.902, -6.99], [-1.98, 3.964, -6.989], [-7.861, 7.862, -5.61], [-7.861, 3.931, -5.61], [-3.93, 7.862, -5.61], [-3.93, 3.931, -5.61], [0.0, 0.0, -5.61], [0.0, 3.931, -5.61], [-7.861, 1.965, -4.171], [-7.861, 5.896, -4.171], [-3.93, 1.965, -4.171], [-3.93, 5.896, -4.171], [-11.791, 1.965, -4.171], [-11.791, 5.896, -4.171], [-9.826, 1.965, -2.731], [-9.826, 5.896, -2.731], [-5.896, 1.965, -2.731], [-5.896, 5.896, -2.731], [-1.965, 1.965, -2.731], [-1.965, 5.896, -2.731], [-9.826, 7.862, -1.39], [-9.826, 3.931, -1.39], [-5.896, 7.862, -1.39], [-5.896, 3.931, -1.39], [-1.965, 7.862, -1.39], [-1.965, 3.931, -1.39], [-7.861, 7.862, -0.048], [-7.861, 3.931, -0.048], [-3.93, 7.862, -0.048], [-3.93, 3.931, -0.048], [0.0, 0.0, -0.048], [0.0, 3.931, -0.048], [-7.861, 1.965, 1.39], [-7.861, 5.896, 1.39], [-3.93, 1.965, 1.39], [-3.93, 5.896, 1.39], [-11.791, 1.965, 1.39], [-11.791, 5.896, 1.39], [-9.826, 1.965, 2.83], [-9.826, 5.896, 2.83], [-5.896, 1.965, 2.83], [-5.896, 5.896, 2.83], [-1.965, 1.965, 2.83], [-1.965, 5.896, 2.83], [-9.826, 7.862, 4.172], [-9.826, 3.931, 4.172], [-5.896, 7.862, 4.172], [-5.896, 3.931, 4.172], [-1.965, 7.862, 4.172], [-1.965, 3.931, 4.172], [-7.861, 7.862, 5.513], [-7.861, 3.931, 5.513], [-3.93, 7.862, 5.513], [-3.93, 3.931, 5.513], [0.0, 0.0, 5.513], [0.0, 3.931, 5.513], [-7.872, 1.965, 6.98], [-7.902, 5.893, 6.941], [-3.951, 1.966, 6.946], [-3.946, 5.896, 6.953], [-11.776, 1.965, 6.971], [-11.732, 5.893, 6.93], [-1.909, 5.914, 8.3], [-1.986, 2.002, 8.362], [-5.961, 5.88, 8.361], [-5.895, 1.971, 8.416], [-9.815, 5.886, 8.455], [-9.823, 1.94, 8.452], [-1.947, 0.017, 9.645], [-1.975, 3.982, 9.679], [-5.947, 7.836, 9.729], [-5.876, 3.939, 9.774], [-9.801, 3.909, 9.819], [-9.838, 7.832, 9.854], [-3.909, 7.23, 10.751], [-3.897, 4.746, 10.846], [-0.055, 4.082, 11.043], [-0.103, 0.124, 11.124], [-7.798, 3.701, 11.15], [-7.833, 7.62, 11.181], [-0.148, 2.164, 12.548], [-0.238, 5.979, 12.586], [-7.898, 1.732, 12.803], [-7.852, 5.608, 12.82], [-3.959, 0.256, 13.066], [-3.773, 4.334, 13.276], [-9.944, 5.65, 13.928], [-10.006, 1.889, 13.946], [-6.078, 0.533, 14.032], [-6.032, 4.436, 14.036], [-1.985, 3.038, 14.046], [-2.083, 6.98, 14.055], [-10.497, 7.695, 14.279], [-8.391, 3.629, 14.347], [-4.413, 2.29, 14.339], [-6.504, 2.514, 14.409], [-6.509, 6.419, 14.429], [-4.491, 6.262, 14.435], [-2.554, 1.151, 14.45], [-8.331, 7.501, 14.48], [-10.453, 3.81, 14.517], [-0.545, 1.012, 14.544], [-0.428, 4.88, 14.606], [-7.841, 1.639, 15.711], [-3.837, 4.238, 15.705], [-7.81, 5.491, 15.749], [-3.915, 0.302, 15.747], [-11.713, 2.892, 15.786], [-11.773, 6.854, 15.799], [-5.71, 1.485, 15.858], [-9.595, 2.788, 15.892], [-1.805, 0.1, 15.885], [-1.737, 4.05, 15.896], [-5.696, 5.391, 15.9], [-9.554, 6.662, 16.009], [-6.192, 7.368, 16.249], [-6.183, 3.435, 16.252], [-10.084, 0.816, 16.29], [-10.108, 4.753, 16.291], [-2.249, 2.1, 16.284], [-2.22, 6.009, 16.296], [-4.349, 6.161, 17.309], [-4.363, 2.23, 17.32], [-8.273, 3.547, 17.351], [-8.256, 7.486, 17.359], [-0.419, 0.915, 17.365], [-0.404, 4.841, 17.365], [-8.752, 5.537, 17.672], [-0.918, 6.82, 17.697], [-4.835, 0.277, 17.667], [-8.746, 1.603, 17.682], [-0.894, 2.893, 17.683], [-4.822, 4.215, 17.622], [-10.575, 6.665, 17.88], [-2.727, 0.102, 17.842], [-6.648, 1.424, 17.826], [-10.561, 2.72, 17.876], [-2.722, 4.03, 17.829], [-6.639, 5.354, 17.852], [-10.03, 4.656, 19.046], [-2.194, 5.959, 19.035], [-6.116, 7.288, 19.033], [-10.028, 0.724, 19.054], [-2.188, 2.033, 19.029], [-6.105, 3.348, 19.024], [-7.92, 4.484, 19.216], [-0.072, 5.778, 19.221], [-4.011, 7.099, 19.194], [-7.919, 0.558, 19.221], [-0.067, 1.849, 19.214], [-4.007, 3.17, 19.191], [-8.4, 6.461, 19.55], [-0.549, 7.76, 19.547], [-4.486, 1.222, 19.528], [-8.4, 2.531, 19.55], [-0.548, 3.829, 19.545], [-4.486, 5.15, 19.516], [-10.506, 6.588, 20.63], [-2.66, 0.034, 20.614], [-6.576, 1.347, 20.641], [-10.505, 2.658, 20.629], [-2.66, 3.965, 20.61], [-6.574, 5.279, 20.632], [-7.055, 7.255, 20.974], [-10.986, 0.706, 20.952], [-3.14, 2.01, 20.945], [-7.055, 3.328, 20.958], [-10.986, 4.638, 20.95], [-3.145, 5.94, 20.945], [-8.866, 0.519, 21.148], [-1.023, 1.834, 21.121], [-4.953, 3.152, 21.124], [-8.868, 4.459, 21.143], [-1.024, 5.767, 21.124], [-4.953, 7.082, 21.127], [-8.319, 6.381, 22.353], [-0.484, 7.696, 22.298], [-4.426, 1.151, 22.314], [-8.328, 2.454, 22.332], [-0.481, 3.765, 22.294], [-4.427, 5.082, 22.313], [-6.226, 6.214, 22.511], [-10.155, 7.515, 22.495], [-2.313, 0.96, 22.474], [-6.235, 2.286, 22.505], [-10.154, 3.585, 22.49], [-2.312, 4.893, 22.467], [-6.708, 0.337, 22.848], [-10.635, 1.634, 22.812], [-2.789, 2.942, 22.797], [-6.708, 4.265, 22.834], [-10.634, 5.567, 22.811], [-2.793, 6.875, 22.803], [-8.803, 0.458, 23.909], [-0.955, 1.762, 23.872], [-4.887, 3.06, 23.914], [-8.806, 4.388, 23.909], [-0.95, 5.694, 23.873], [-4.893, 7.003, 23.919], [-5.37, 1.129, 24.296], [-9.285, 2.435, 24.24], [-1.426, 3.75, 24.217], [-5.383, 5.046, 24.293], [-9.284, 6.358, 24.251], [-1.436, 7.677, 24.223]]}, "structure_relaxed_in_r2scan": {"lattice_angstrom": [[0.0, 7.861, 0.0], [-11.791, 0.0, 0.0], [-1.951, 1.973, 40.952]], "species": ["Ni", "Ni", "Ni", "Ni", "Ni", "Ni", "Ni", "Ni", "Ni", "Ni", "Ni", "B", "B", "B", "B", "B", "B", "Ni", "Ni", "Ni", "Ni", "Ni", "Ni", "Ni", "Ni", "Ni", "Ni", "Ni", "Ni", "Ni", "Ni", "Ni", "Ni", "Ni", "P", "Ni", "P", "P", "P", "P", "P", "Ga", "Ga", "Ga", "Ga", "Ga", "Ga", "As", "As", "As", "As", "As", "As", "Ga", "Ga", "Ga", "Ga", "Ga", "Ga", "P", "P", "P", "P", "P", "P", "Ga", "Ga", "Ga", "Ga", "Ga", "Ga", "As", "As", "As", "As", "As", "As", "Ga", "Ga", "Ga", "Ga", "Ga", "Ga", "P", "P", "P", "P", "P", "P", "Ga", "Ga", "Ga", "Ga", "Ga", "Ga", "As", "As", "As", "As", "As", "As", "Ga", "Ga", "Ga", "Ga", "Ga", "Ga", "P", "P", "P", "P", "P", "P", "Ga", "Ga", "Ga", "Ga", "Ga", "Ga", "As", "As", "As", "As", "As", "As", "Ga", "Ga", "Ga", "Ga", "Ga", "Ga", "P", "P", "P", "P", "P", "P", "Ga", "Ga", "Ga", "Ga", "Ga", "Ga", "As", "As", "As", "As", "As", "As", "Ni", "Ni", "Ni", "Ni", "Ni", "Ni", "P", "Ni", "Ni", "B", "B", "Ni", "B", "Ni", "B", "Ni", "Ni", "Ni", "Ni", "Ni", "Ni", "Ni", "Ni", "B", "B", "B", "B", "B", "B", "Ni", "Ni", "Ni", "Ni", "Ni", "Ni", "Ni", "Ni", "Ni", "Ni", "Ni", "Ni", "B", "B", "B", "B", "B", "B", "Ni", "Ni", "Ni", "Ni", "Ni", "Ni", "Ni", "Ni", "Ni", "Ni", "Ni", "Ni", "B", "B", "B", "B", "B", "B", "Ni", "Ni", "Ni", "Ni", "Ni", "Ni", "Ni", "Ni", "Ni", "Ni", "Ni", "Ni", "B", "B", "B", "B", "B", "B", "Ni", "Ni", "Ni", "Ni", "Ni", "Ni", "Ni", "Ni", "Ni", "Ni", "Ni", "Ni", "B", "B", "B", "B", "B", "B", "Ni", "Ni", "Ni", "Ni", "Ni", "Ni", "Ni", "Ni", "Ni", "Ni", "Ni", "Ni", "B", "B", "B", "B", "B", "B"], "cartesian_positions_angstrom": [[-1.331, 2.936, -16.586], [-9.195, 1.636, -16.577], [-9.19, 5.56, -16.567], [-1.345, 6.86, -16.568], [-5.257, 0.378, -16.497], [-5.238, 4.227, -16.474], [-0.786, 0.921, -15.453], [-0.804, 4.848, -15.438], [-8.663, 7.501, -15.427], [-8.667, 3.56, -15.423], [-4.744, 6.219, -15.324], [-2.657, 2.126, -15.29], [-10.518, 0.786, -15.262], [-10.529, 4.705, -15.261], [-2.674, 6.06, -15.216], [-6.586, 7.341, -15.239], [-6.578, 3.396, -15.21], [-4.688, 2.242, -15.159], [-10.979, 6.676, -14.91], [-7.077, 5.377, -14.881], [-7.064, 1.444, -14.87], [-11.009, 2.753, -14.89], [-3.104, 4.106, -14.815], [-3.07, 0.217, -14.764], [-9.228, 1.473, -13.802], [-1.465, 2.578, -13.78], [-9.244, 5.384, -13.799], [-1.332, 6.59, -13.794], [-5.152, 0.244, -13.582], [-5.185, 4.167, -13.55], [-11.493, 0.684, -13.334], [-7.579, 3.442, -13.304], [-11.538, 4.595, -13.316], [-7.574, 7.396, -13.294], [-5.867, 6.116, -13.175], [-3.601, 6.057, -13.168], [-5.835, 2.176, -13.137], [-1.902, 4.552, -12.886], [-9.759, 3.379, -12.85], [-1.84, 0.61, -12.824], [-9.742, 7.313, -12.854], [-3.82, 0.18, -11.484], [-3.863, 4.135, -11.43], [-11.588, 7.793, -11.137], [-11.59, 3.873, -11.118], [-7.958, 3.798, -11.078], [-7.954, 7.723, -11.066], [-3.93, 2.103, -9.934], [-3.935, 6.052, -9.866], [-11.778, 1.921, -9.714], [-11.788, 5.859, -9.706], [-7.887, 1.848, -9.665], [-7.884, 5.774, -9.655], [-2.027, 2.005, -8.355], [-5.833, 1.973, -8.345], [-2.029, 5.935, -8.327], [-5.836, 5.904, -8.313], [-9.849, 1.94, -8.23], [-9.851, 5.869, -8.233], [-9.831, 7.838, -6.92], [-9.832, 3.908, -6.919], [-5.88, 7.873, -6.973], [-5.879, 3.929, -6.974], [-1.978, 7.898, -6.978], [-1.977, 3.957, -6.979], [-7.861, 7.862, -5.61], [-7.861, 3.931, -5.61], [-3.93, 7.862, -5.61], [-3.93, 3.931, -5.61], [0.0, 0.0, -5.61], [0.0, 3.931, -5.61], [-7.861, 1.965, -4.171], [-7.861, 5.896, -4.171], [-3.93, 1.965, -4.171], [-3.93, 5.896, -4.171], [-11.791, 1.965, -4.171], [-11.791, 5.896, -4.171], [-9.826, 1.965, -2.731], [-9.826, 5.896, -2.731], [-5.896, 1.965, -2.731], [-5.896, 5.896, -2.731], [-1.965, 1.965, -2.731], [-1.965, 5.896, -2.731], [-9.826, 7.862, -1.39], [-9.826, 3.931, -1.39], [-5.896, 7.862, -1.39], [-5.896, 3.931, -1.39], [-1.965, 7.862, -1.39], [-1.965, 3.931, -1.39], [-7.861, 7.862, -0.048], [-7.861, 3.931, -0.048], [-3.93, 7.862, -0.048], [-3.93, 3.931, -0.048], [0.0, 0.0, -0.048], [0.0, 3.931, -0.048], [-7.861, 1.965, 1.39], [-7.861, 5.896, 1.39], [-3.93, 1.965, 1.39], [-3.93, 5.896, 1.39], [-11.791, 1.965, 1.39], [-11.791, 5.896, 1.39], [-9.826, 1.965, 2.83], [-9.826, 5.896, 2.83], [-5.896, 1.965, 2.83], [-5.896, 5.896, 2.83], [-1.965, 1.965, 2.83], [-1.965, 5.896, 2.83], [-9.826, 7.862, 4.172], [-9.826, 3.931, 4.172], [-5.896, 7.862, 4.172], [-5.896, 3.931, 4.172], [-1.965, 7.862, 4.172], [-1.965, 3.931, 4.172], [-7.861, 7.862, 5.513], [-7.861, 3.931, 5.513], [-3.93, 7.862, 5.513], [-3.93, 3.931, 5.513], [0.0, 0.0, 5.513], [0.0, 3.931, 5.513], [-7.861, 1.964, 6.969], [-7.894, 5.893, 6.935], [-3.942, 1.963, 6.945], [-3.942, 5.894, 6.953], [-11.778, 1.964, 6.965], [-11.733, 5.892, 6.929], [-1.908, 5.905, 8.315], [-1.979, 1.994, 8.376], [-5.956, 5.865, 8.37], [-5.889, 1.957, 8.416], [-9.808, 5.881, 8.448], [-9.815, 1.927, 8.441], [-1.94, 0.009, 9.651], [-1.954, 3.97, 9.689], [-5.939, 7.828, 9.724], [-5.859, 3.917, 9.763], [-9.79, 3.898, 9.792], [-9.834, 7.825, 9.84], [-3.909, 7.213, 10.763], [-3.884, 4.724, 10.863], [-0.015, 4.086, 11.045], [-0.085, 0.123, 11.13], [-7.793, 3.7, 11.132], [-7.828, 7.626, 11.176], [-0.156, 2.157, 12.548], [-0.23, 5.973, 12.594], [-7.878, 1.723, 12.803], [-7.831, 5.588, 12.792], [-3.928, 0.248, 13.085], [-3.757, 4.328, 13.297], [-9.917, 5.624, 13.88], [-9.989, 1.869, 13.915], [-6.056, 0.531, 14.054], [-6.025, 4.436, 14.058], [-1.959, 3.028, 14.055], [-2.068, 6.996, 14.087], [-10.489, 7.67, 14.287], [-8.398, 3.608, 14.418], [-4.4, 2.29, 14.369], [-6.487, 2.505, 14.428], [-6.501, 6.41, 14.455], [-4.499, 6.266, 14.454], [-2.537, 1.141, 14.481], [-8.326, 7.47, 14.482], [-10.439, 3.795, 14.534], [-0.522, 0.998, 14.559], [-0.406, 4.864, 14.622], [-7.815, 1.611, 15.715], [-3.837, 4.232, 15.729], [-7.794, 5.492, 15.754], [-3.901, 0.296, 15.77], [-11.696, 2.877, 15.794], [-11.765, 6.839, 15.809], [-5.685, 1.471, 15.904], [-9.583, 2.769, 15.941], [-1.783, 0.105, 15.945], [-1.725, 4.042, 15.932], [-5.675, 5.377, 15.948], [-9.542, 6.657, 16.045], [-6.177, 7.365, 16.265], [-6.179, 3.426, 16.258], [-10.083, 0.816, 16.28], [-10.102, 4.755, 16.285], [-2.248, 2.108, 16.291], [-2.215, 6.006, 16.301], [-4.335, 6.165, 17.333], [-4.356, 2.237, 17.339], [-8.258, 3.55, 17.357], [-8.241, 7.488, 17.37], [-0.406, 0.923, 17.368], [-0.396, 4.846, 17.37], [-8.75, 5.545, 17.67], [-0.919, 6.829, 17.696], [-4.824, 0.284, 17.682], [-8.748, 1.609, 17.665], [-0.892, 2.902, 17.681], [-4.82, 4.224, 17.63], [-10.581, 6.669, 17.892], [-2.728, 0.112, 17.86], [-6.654, 1.427, 17.841], [-10.563, 2.73, 17.888], [-2.728, 4.038, 17.843], [-6.644, 5.357, 17.862], [-10.024, 4.654, 19.036], [-2.191, 5.957, 19.032], [-6.112, 7.285, 19.032], [-10.025, 0.726, 19.036], [-2.187, 2.034, 19.024], [-6.103, 3.348, 19.02], [-7.922, 4.48, 19.236], [-0.071, 5.771, 19.237], [-4.008, 7.099, 19.218], [-7.917, 0.551, 19.242], [-0.068, 1.844, 19.229], [-4.003, 3.167, 19.218], [-8.414, 6.461, 19.547], [-0.557, 7.759, 19.543], [-4.5, 1.226, 19.534], [-8.411, 2.53, 19.543], [-0.556, 3.828, 19.544], [-4.497, 5.152, 19.524], [-10.515, 6.601, 20.623], [-2.667, 0.048, 20.609], [-6.586, 1.361, 20.639], [-10.511, 2.668, 20.627], [-2.666, 3.979, 20.607], [-6.585, 5.293, 20.628], [-7.072, 7.278, 20.95], [-11.006, 0.724, 20.927], [-3.156, 2.03, 20.923], [-7.071, 3.348, 20.936], [-11.003, 4.657, 20.923], [-3.157, 5.961, 20.925], [-8.893, 0.532, 21.142], [-1.041, 1.844, 21.121], [-4.973, 3.168, 21.128], [-8.891, 4.471, 21.142], [-1.041, 5.778, 21.125], [-4.971, 7.096, 21.134], [-8.328, 6.392, 22.326], [-0.491, 7.705, 22.285], [-4.435, 1.164, 22.296], [-8.337, 2.461, 22.308], [-0.49, 3.773, 22.276], [-4.433, 5.092, 22.292], [-6.238, 6.221, 22.516], [-10.167, 7.519, 22.501], [-2.324, 0.967, 22.479], [-6.247, 2.294, 22.512], [-10.166, 3.587, 22.499], [-2.32, 4.897, 22.473], [-6.725, 0.351, 22.835], [-10.658, 1.64, 22.8], [-2.811, 2.953, 22.785], [-6.727, 4.28, 22.816], [-10.655, 5.574, 22.795], [-2.812, 6.885, 22.788], [-8.813, 0.481, 23.881], [-0.979, 1.78, 23.853], [-4.907, 3.093, 23.9], [-8.82, 4.411, 23.882], [-0.973, 5.711, 23.857], [-4.911, 7.031, 23.903], [-5.403, 1.167, 24.252], [-9.322, 2.465, 24.198], [-1.462, 3.769, 24.194], [-5.413, 5.085, 24.252], [-9.318, 6.387, 24.209], [-1.467, 7.694, 24.201]]}}, {"contact_face": "(101)", "contact_strains_percent": [3.4, -6.4], "area_angstrom2": 92.7, "formula": "As30B46Ga54Ni96P30", "electron_barrier_eV": 0.97, "hole_barrier_eV": 0.84, "interface_energy_J_per_m2": 1.25, "rough_electron_barriers_at_the_semiconductors_upper_and_lower_faces_from_the_field_in_its_middle_eV": [1.19, 0.75], "k_mesh": [4, 2, 1], "largest_force_eV_per_angstrom": 0.043, "relaxation_settled": true, "thickest_mixed_layer_angstrom": 0.0, "contact_atoms": 142, "contact_atoms_over_3.6_angstrom_from_the_semiconductors": 85, "structure_from_the_learned_potential": {"lattice_angstrom": [[0.0, 7.861, 0.0], [-11.791, -3.931, 0.0], [-2.322, 1.638, 39.804]], "species": ["Ni", "Ni", "Ni", "Ni", "Ni", "Ni", "Ni", "Ni", "Ni", "Ni", "Ni", "Ni", "B", "B", "B", "B", "B", "B", "Ni", "Ni", "Ni", "Ni", "Ni", "Ni", "Ni", "B", "B", "Ni", "B", "Ni", "B", "Ni", "Ni", "Ni", "Ni", "Ni", "Ni", "Ni", "Ni", "Ni", "P", "P", "P", "P", "P", "P", "Ga", "Ga", "Ga", "Ga", "Ga", "Ga", "As", "As", "As", "As", "As", "As", "Ga", "Ga", "Ga", "Ga", "Ga", "Ga", "P", "P", "P", "P", "P", "P", "Ga", "Ga", "Ga", "Ga", "Ga", "Ga", "As", "As", "As", "As", "As", "As", "Ga", "Ga", "Ga", "Ga", "Ga", "Ga", "P", "P", "P", "P", "P", "P", "Ga", "Ga", "Ga", "Ga", "Ga", "Ga", "As", "As", "As", "As", "As", "As", "Ga", "Ga", "Ga", "Ga", "Ga", "Ga", "P", "P", "P", "P", "P", "P", "Ga", "Ga", "Ga", "Ga", "Ga", "Ga", "As", "As", "As", "As", "As", "As", "Ga", "Ga", "Ga", "Ga", "Ga", "Ga", "P", "P", "P", "P", "P", "P", "Ga", "Ga", "Ga", "Ga", "Ga", "Ga", "As", "As", "As", "As", "As", "As", "Ni", "Ni", "Ni", "Ni", "Ni", "Ni", "Ni", "Ni", "Ni", "Ni", "Ni", "Ni", "B", "B", "B", "B", "B", "B", "Ni", "Ni", "Ni", "Ni", "Ni", "Ni", "B", "B", "B", "B", "B", "B", "Ni", "Ni", "Ni", "Ni", "Ni", "Ni", "Ni", "Ni", "Ni", "Ni", "Ni", "Ni", "B", "B", "B", "B", "B", "B", "Ni", "Ni", "Ni", "Ni", "Ni", "Ni", "Ni", "Ni", "Ni", "Ni", "Ni", "Ni", "B", "B", "B", "B", "B", "B", "Ni", "Ni", "Ni", "Ni", "Ni", "Ni", "Ni", "Ni", "Ni", "Ni", "Ni", "Ni", "B", "B", "B", "B", "B", "B", "Ni", "Ni", "Ni", "Ni", "Ni", "Ni", "Ni", "Ni", "Ni", "Ni", "Ni", "Ni", "B", "B", "B", "B", "B", "B"], "cartesian_positions_angstrom": [[-2.878, 1.564, -17.014], [-0.893, 4.837, -16.998], [-4.856, 6.152, -16.99], [-6.79, 2.864, -16.965], [-8.761, -0.387, -16.936], [-10.722, 4.202, -16.926], [-2.69, 5.953, -16.003], [-8.553, 4.06, -15.919], [-0.752, 1.391, -15.914], [-4.637, 2.7, -15.891], [-10.588, 0.777, -15.835], [-6.61, -0.58, -15.843], [-2.197, 0.03, -15.749], [-0.256, 3.335, -15.671], [-10.019, 2.678, -15.598], [-4.12, 4.633, -15.603], [-6.083, 1.348, -15.492], [-8.079, -1.886, -15.438], [-2.293, 3.429, -15.396], [-4.202, 0.172, -15.384], [-6.18, 4.759, -15.365], [-8.132, 1.445, -15.314], [-0.36, 6.787, -15.324], [-10.12, -1.594, -15.235], [-10.495, 4.198, -14.261], [-8.666, 2.99, -14.196], [-2.789, 5.022, -14.186], [-0.736, 4.767, -14.107], [-4.808, 1.712, -14.087], [-6.589, 2.787, -14.055], [-6.745, -1.599, -14.044], [-4.678, 6.032, -13.971], [-2.695, 1.537, -13.922], [-8.435, -0.499, -13.844], [-2.367, 6.93, -13.855], [-0.372, 2.385, -13.741], [-10.151, 1.796, -13.679], [-4.238, 3.607, -13.628], [-8.154, 4.838, -13.6], [-6.191, 0.308, -13.572], [-0.687, 0.267, -13.348], [-10.47, -0.266, -13.207], [-4.099, 0.084, -12.992], [-2.11, 3.5, -12.854], [-6.044, 4.574, -12.819], [-9.629, 3.508, -12.361], [-7.611, 0.115, -11.631], [-0.08, 3.73, -11.288], [-3.978, 3.926, -11.263], [-11.688, 3.825, -11.151], [-7.715, 4.116, -11.08], [-4.053, 0.058, -10.763], [-7.786, 1.967, -9.896], [-7.86, -1.718, -9.817], [-0.042, 5.743, -9.828], [-11.789, -2.064, -9.735], [-3.938, 5.816, -9.699], [-3.952, 2.098, -9.615], [-9.795, 1.947, -8.416], [-9.797, -1.932, -8.315], [-5.968, -1.946, -8.296], [-1.928, 5.842, -8.288], [-5.974, 1.982, -8.256], [-1.919, 1.94, -8.252], [-9.82, 0.027, -6.981], [-9.813, 3.916, -7.02], [-5.894, 0.007, -6.952], [-5.922, 3.954, -6.953], [-1.965, -0.041, -6.964], [-1.958, 3.905, -6.935], [-7.861, 0.0, -5.61], [-7.861, 3.931, -5.61], [-3.93, 0.0, -5.61], [-3.93, 3.931, -5.61], [0.0, 0.0, -5.61], [0.0, 3.931, -5.61], [-7.861, 1.965, -4.171], [-7.861, -1.965, -4.171], [-3.93, 1.965, -4.171], [-3.93, 5.896, -4.171], [-11.791, -1.965, -4.171], [-11.791, 1.965, -4.171], [-9.826, 1.965, -2.731], [-9.826, -1.965, -2.731], [-5.896, 1.965, -2.731], [-5.896, 5.896, -2.731], [-1.965, 1.965, -2.731], [-1.965, 5.896, -2.731], [-9.826, 0.0, -1.39], [-9.826, 3.931, -1.39], [-5.896, 0.0, -1.39], [-5.896, 3.931, -1.39], [-1.965, 0.0, -1.39], [-1.965, 3.931, -1.39], [-7.861, 0.0, -0.048], [-7.861, 3.931, -0.048], [-3.93, 0.0, -0.048], [-3.93, 3.931, -0.048], [0.0, 0.0, -0.048], [0.0, 3.931, -0.048], [-7.861, 1.965, 1.39], [-7.861, -1.965, 1.39], [-3.93, 1.965, 1.39], [-3.93, 5.896, 1.39], [-11.791, -1.965, 1.39], [-11.791, 1.965, 1.39], [-9.826, 1.965, 2.83], [-9.826, -1.965, 2.83], [-5.896, 1.965, 2.83], [-5.896, 5.896, 2.83], [-1.965, 1.965, 2.83], [-1.965, 5.896, 2.83], [-9.826, 0.0, 4.172], [-9.826, 3.931, 4.172], [-5.896, 0.0, 4.172], [-5.896, 3.931, 4.172], [-1.965, 0.0, 4.172], [-1.965, 3.931, 4.172], [-7.861, 0.0, 5.513], [-7.861, 3.931, 5.513], [-3.93, 0.0, 5.513], [-3.93, 3.931, 5.513], [0.0, 0.0, 5.513], [0.0, 3.931, 5.513], [-7.807, 1.954, 6.916], [-7.851, -1.951, 6.973], [-3.934, 1.959, 6.986], [-3.932, 5.907, 6.923], [-11.866, -1.966, 6.946], [-11.798, 1.954, 6.972], [-9.746, 1.904, 8.32], [-9.899, -1.972, 8.325], [-2.019, 5.891, 8.398], [-5.838, -1.921, 8.403], [-5.902, 1.977, 8.429], [-1.996, 2.005, 8.478], [-9.738, 3.891, 9.601], [-5.848, 3.963, 9.736], [-9.867, -0.038, 9.707], [-1.936, -0.018, 9.789], [-2.09, 3.983, 9.846], [-5.91, 0.035, 9.841], [-0.044, 4.734, 10.788], [-11.646, 3.294, 10.807], [-7.845, 4.513, 10.879], [-7.926, -0.836, 10.88], [-3.893, 0.04, 11.167], [-4.084, 3.962, 11.389], [-2.977, 1.764, 12.848], [-4.847, 6.169, 12.887], [-7.005, 3.029, 12.939], [-10.942, -3.567, 13.035], [-8.832, -0.246, 13.109], [-0.975, 4.937, 13.137], [-4.804, 2.805, 13.88], [-8.762, 4.078, 14.03], [-6.674, -0.56, 14.066], [-0.919, 1.43, 14.104], [-2.815, 6.027, 14.102], [-10.659, 0.768, 14.142], [-4.341, 0.326, 14.235], [-10.28, -1.692, 14.319], [-6.332, 4.856, 14.324], [-8.286, 1.627, 14.359], [-2.425, 3.549, 14.397], [-0.456, 6.833, 14.442], [-6.171, 1.33, 14.498], [-8.143, -1.929, 14.513], [-10.142, 2.661, 14.546], [-4.234, 4.635, 14.529], [-0.3, 3.286, 14.574], [-2.284, 0.012, 14.593], [-4.83, 6.22, 15.707], [-6.779, 2.911, 15.702], [-8.767, -0.367, 15.729], [-2.89, 1.578, 15.743], [-10.735, 4.232, 15.762], [-0.906, 4.856, 15.78], [-4.936, 1.703, 15.864], [-8.862, 3.034, 15.944], [-6.885, -1.562, 15.929], [-2.976, 4.985, 15.961], [-1.011, 0.406, 15.991], [-10.82, -0.261, 15.992], [-4.41, 3.616, 16.247], [-8.336, 4.958, 16.286], [-6.372, 0.381, 16.291], [-0.476, 2.329, 16.335], [-10.298, 1.689, 16.34], [-2.435, 6.906, 16.352], [-6.179, 4.796, 17.332], [-2.277, 3.48, 17.369], [-8.144, 1.526, 17.353], [-10.111, -1.761, 17.376], [-4.23, 0.216, 17.364], [-0.286, 6.755, 17.394], [-5.694, -1.14, 17.625], [-7.645, 3.449, 17.63], [-9.613, 0.166, 17.655], [-11.578, -3.116, 17.674], [-1.753, 5.39, 17.678], [-3.726, 2.125, 17.653], [-7.763, -0.959, 17.853], [-9.717, 3.626, 17.877], [-11.69, 0.338, 17.893], [-1.868, 1.003, 17.886], [-3.844, 5.584, 17.855], [-5.792, 2.322, 17.846], [-8.147, 4.932, 19.033], [-10.111, 1.65, 19.048], [-0.281, 2.295, 19.061], [-2.248, 6.878, 19.045], [-4.214, 3.609, 19.036], [-6.187, 0.344, 19.024], [-8.246, 0.52, 19.26], [-10.205, -2.759, 19.29], [-0.376, 5.756, 19.294], [-2.341, 2.481, 19.278], [-4.316, -0.792, 19.251], [-6.285, 3.796, 19.237], [-9.709, -0.822, 19.561], [-11.667, 3.759, 19.575], [-1.835, 4.408, 19.565], [-3.801, 1.137, 19.557], [-5.783, 5.728, 19.53], [-7.749, 2.455, 19.539], [-7.565, -1.01, 20.633], [-9.527, 3.578, 20.654], [-11.488, 0.301, 20.673], [-1.661, 0.953, 20.675], [-3.642, 5.532, 20.634], [-5.607, 2.263, 20.616], [-7.07, 0.93, 20.926], [-9.03, -2.346, 20.947], [-10.991, 2.231, 20.953], [-1.16, 2.883, 20.949], [-3.136, -0.402, 20.894], [-5.113, 4.195, 20.889], [-9.125, 1.106, 21.161], [-11.096, -2.166, 21.183], [-1.263, 6.35, 21.174], [-3.214, 3.078, 21.156], [-5.195, -0.212, 21.135], [-7.165, 4.368, 21.141], [-9.516, -0.858, 22.334], [-11.463, 3.713, 22.353], [-1.615, 4.367, 22.359], [-3.584, 1.08, 22.287], [-5.592, 5.67, 22.29], [-7.569, 2.412, 22.342], [-9.617, 2.578, 22.562], [-11.585, -0.66, 22.607], [-1.733, -0.032, 22.62], [-3.707, 4.536, 22.549], [-5.702, 1.273, 22.492], [-7.657, -2.004, 22.533]]}, "structure_relaxed_in_r2scan": {"lattice_angstrom": [[0.0, 7.861, 0.0], [-11.791, -3.931, 0.0], [-2.367, 1.67, 39.767]], "species": ["Ni", "Ni", "Ni", "Ni", "Ni", "Ni", "Ni", "Ni", "Ni", "Ni", "Ni", "Ni", "B", "B", "B", "B", "B", "B", "Ni", "Ni", "Ni", "Ni", "Ni", "Ni", "Ni", "B", "B", "Ni", "B", "Ni", "B", "Ni", "Ni", "Ni", "Ni", "Ni", "Ni", "Ni", "Ni", "Ni", "P", "P", "P", "P", "P", "P", "Ga", "Ga", "Ga", "Ga", "Ga", "Ga", "As", "As", "As", "As", "As", "As", "Ga", "Ga", "Ga", "Ga", "Ga", "Ga", "P", "P", "P", "P", "P", "P", "Ga", "Ga", "Ga", "Ga", "Ga", "Ga", "As", "As", "As", "As", "As", "As", "Ga", "Ga", "Ga", "Ga", "Ga", "Ga", "P", "P", "P", "P", "P", "P", "Ga", "Ga", "Ga", "Ga", "Ga", "Ga", "As", "As", "As", "As", "As", "As", "Ga", "Ga", "Ga", "Ga", "Ga", "Ga", "P", "P", "P", "P", "P", "P", "Ga", "Ga", "Ga", "Ga", "Ga", "Ga", "As", "As", "As", "As", "As", "As", "Ga", "Ga", "Ga", "Ga", "Ga", "Ga", "P", "P", "P", "P", "P", "P", "Ga", "Ga", "Ga", "Ga", "Ga", "Ga", "As", "As", "As", "As", "As", "As", "Ni", "Ni", "Ni", "Ni", "Ni", "Ni", "Ni", "Ni", "Ni", "Ni", "Ni", "Ni", "B", "B", "B", "B", "B", "B", "Ni", "Ni", "Ni", "Ni", "Ni", "Ni", "B", "B", "B", "B", "B", "B", "Ni", "Ni", "Ni", "Ni", "Ni", "Ni", "Ni", "Ni", "Ni", "Ni", "Ni", "Ni", "B", "B", "B", "B", "B", "B", "Ni", "Ni", "Ni", "Ni", "Ni", "Ni", "Ni", "Ni", "Ni", "Ni", "Ni", "Ni", "B", "B", "B", "B", "B", "B", "Ni", "Ni", "Ni", "Ni", "Ni", "Ni", "Ni", "Ni", "Ni", "Ni", "Ni", "Ni", "B", "B", "B", "B", "B", "B", "Ni", "Ni", "Ni", "Ni", "Ni", "Ni", "Ni", "Ni", "Ni", "Ni", "Ni", "Ni", "B", "B", "B", "B", "B", "B"], "cartesian_positions_angstrom": [[-2.867, 1.55, -16.998], [-0.887, 4.831, -16.978], [-4.847, 6.144, -16.978], [-6.784, 2.86, -16.962], [-8.757, -0.382, -16.935], [-10.716, 4.2, -16.922], [-2.684, 5.951, -15.984], [-8.547, 4.046, -15.903], [-0.745, 1.401, -15.89], [-4.636, 2.701, -15.887], [-10.583, 0.782, -15.822], [-6.614, -0.576, -15.839], [-2.182, 0.036, -15.725], [-0.242, 3.34, -15.662], [-10.02, 2.681, -15.601], [-4.106, 4.628, -15.6], [-6.076, 1.348, -15.523], [-8.068, -1.899, -15.484], [-2.282, 3.424, -15.361], [-4.194, 0.165, -15.359], [-6.16, 4.751, -15.368], [-8.13, 1.44, -15.307], [-0.363, 6.795, -15.304], [-10.125, -1.596, -15.247], [-10.492, 4.198, -14.26], [-8.662, 2.987, -14.184], [-2.801, 5.026, -14.167], [-0.721, 4.767, -14.099], [-4.821, 1.712, -14.068], [-6.592, 2.788, -14.065], [-6.749, -1.61, -14.054], [-4.685, 6.03, -13.959], [-2.704, 1.541, -13.867], [-8.441, -0.529, -13.855], [-2.397, 6.934, -13.828], [-0.377, 2.391, -13.719], [-10.141, 1.802, -13.665], [-4.248, 3.598, -13.606], [-8.144, 4.829, -13.596], [-6.206, 0.302, -13.583], [-0.71, 0.273, -13.372], [-10.482, -0.265, -13.233], [-4.135, 0.092, -12.98], [-2.113, 3.514, -12.852], [-6.048, 4.599, -12.824], [-9.624, 3.508, -12.349], [-7.607, 0.138, -11.661], [-0.079, 3.752, -11.299], [-3.984, 3.909, -11.256], [-11.681, 3.859, -11.176], [-7.696, 4.137, -11.073], [-4.048, 0.042, -10.749], [-7.797, 1.97, -9.899], [-7.858, -1.688, -9.819], [-0.04, 5.767, -9.839], [-11.79, -2.046, -9.73], [-3.943, 5.793, -9.684], [-3.943, 2.093, -9.606], [-9.799, 1.961, -8.414], [-9.788, -1.927, -8.318], [-5.976, -1.95, -8.292], [-1.923, 5.844, -8.292], [-5.98, 1.973, -8.263], [-1.918, 1.943, -8.246], [-9.822, 0.032, -6.976], [-9.818, 3.927, -7.008], [-5.891, 0.004, -6.942], [-5.921, 3.947, -6.948], [-1.966, -0.04, -6.956], [-1.954, 3.91, -6.93], [-7.861, 0.0, -5.61], [-7.861, 3.931, -5.61], [-3.93, 0.0, -5.61], [-3.93, 3.931, -5.61], [0.0, 0.0, -5.61], [0.0, 3.931, -5.61], [-7.861, 1.965, -4.171], [-7.861, -1.965, -4.171], [-3.93, 1.965, -4.171], [-3.93, 5.896, -4.171], [-11.791, -1.965, -4.171], [-11.791, 1.965, -4.171], [-9.826, 1.965, -2.731], [-9.826, -1.965, -2.731], [-5.896, 1.965, -2.731], [-5.896, 5.896, -2.731], [-1.965, 1.965, -2.731], [-1.965, 5.896, -2.731], [-9.826, 0.0, -1.39], [-9.826, 3.931, -1.39], [-5.896, 0.0, -1.39], [-5.896, 3.931, -1.39], [-1.965, 0.0, -1.39], [-1.965, 3.931, -1.39], [-7.861, 0.0, -0.048], [-7.861, 3.931, -0.048], [-3.93, 0.0, -0.048], [-3.93, 3.931, -0.048], [0.0, 0.0, -0.048], [0.0, 3.931, -0.048], [-7.861, 1.965, 1.39], [-7.861, -1.965, 1.39], [-3.93, 1.965, 1.39], [-3.93, 5.896, 1.39], [-11.791, -1.965, 1.39], [-11.791, 1.965, 1.39], [-9.826, 1.965, 2.83], [-9.826, -1.965, 2.83], [-5.896, 1.965, 2.83], [-5.896, 5.896, 2.83], [-1.965, 1.965, 2.83], [-1.965, 5.896, 2.83], [-9.826, 0.0, 4.172], [-9.826, 3.931, 4.172], [-5.896, 0.0, 4.172], [-5.896, 3.931, 4.172], [-1.965, 0.0, 4.172], [-1.965, 3.931, 4.172], [-7.861, 0.0, 5.513], [-7.861, 3.931, 5.513], [-3.93, 0.0, 5.513], [-3.93, 3.931, 5.513], [0.0, 0.0, 5.513], [0.0, 3.931, 5.513], [-7.814, 1.955, 6.915], [-7.849, -1.952, 6.973], [-3.93, 1.96, 6.983], [-3.93, 5.908, 6.92], [-11.869, -1.966, 6.956], [-11.802, 1.951, 6.978], [-9.751, 1.896, 8.337], [-9.895, -1.981, 8.338], [-2.029, 5.881, 8.416], [-5.831, -1.919, 8.413], [-5.903, 1.972, 8.427], [-2.006, 1.997, 8.507], [-9.731, 3.885, 9.606], [-5.847, 3.954, 9.723], [-9.866, -0.046, 9.716], [-1.936, -0.031, 9.8], [-2.111, 3.976, 9.883], [-5.921, 0.038, 9.832], [-0.046, 4.721, 10.806], [-11.633, 3.279, 10.824], [-7.828, 4.503, 10.898], [-7.927, -0.847, 10.892], [-3.904, 0.029, 11.153], [-4.132, 3.922, 11.427], [-2.944, 1.714, 12.863], [-4.822, 6.195, 12.867], [-7.004, 2.989, 12.934], [-10.904, -3.597, 13.049], [-8.8, -0.265, 13.129], [-0.948, 4.91, 13.145], [-4.79, 2.842, 13.774], [-8.744, 4.084, 14.04], [-6.644, -0.556, 14.073], [-0.893, 1.419, 14.099], [-2.786, 6.013, 14.098], [-10.635, 0.761, 14.147], [-4.345, 0.351, 14.257], [-10.272, -1.697, 14.319], [-6.328, 4.858, 14.32], [-8.29, 1.63, 14.372], [-2.406, 3.528, 14.382], [-0.457, 6.834, 14.446], [-6.149, 1.354, 14.489], [-8.123, -1.929, 14.511], [-10.126, 2.66, 14.541], [-4.212, 4.633, 14.497], [-0.276, 3.273, 14.567], [-2.266, 0.011, 14.586], [-4.81, 6.203, 15.696], [-6.765, 2.912, 15.69], [-8.757, -0.376, 15.73], [-2.865, 1.57, 15.75], [-10.728, 4.225, 15.766], [-0.896, 4.844, 15.772], [-4.912, 1.687, 15.903], [-8.852, 3.025, 15.963], [-6.866, -1.57, 15.951], [-2.964, 4.967, 15.97], [-1.003, 0.396, 16.01], [-10.807, -0.27, 16.012], [-4.397, 3.597, 16.202], [-8.312, 4.946, 16.29], [-6.347, 0.37, 16.28], [-0.459, 2.319, 16.334], [-10.277, 1.677, 16.343], [-2.409, 6.882, 16.346], [-6.152, 4.786, 17.326], [-2.265, 3.474, 17.372], [-8.12, 1.522, 17.354], [-10.089, -1.764, 17.376], [-4.207, 0.202, 17.364], [-0.268, 6.753, 17.395], [-5.659, -1.154, 17.629], [-7.612, 3.438, 17.642], [-9.578, 0.161, 17.665], [-11.547, -3.12, 17.687], [-1.719, 5.382, 17.685], [-3.706, 2.117, 17.644], [-7.742, -0.962, 17.837], [-9.706, 3.626, 17.87], [-11.68, 0.341, 17.877], [-1.856, 0.998, 17.883], [-3.828, 5.572, 17.839], [-5.779, 2.319, 17.829], [-8.141, 4.942, 19.017], [-10.112, 1.66, 19.038], [-0.283, 2.312, 19.047], [-2.256, 6.886, 19.034], [-4.218, 3.615, 19.023], [-6.185, 0.351, 19.009], [-8.257, 0.529, 19.256], [-10.222, -2.749, 19.282], [-0.396, 5.765, 19.293], [-2.358, 2.486, 19.278], [-4.33, -0.792, 19.244], [-6.292, 3.798, 19.232], [-9.712, -0.818, 19.553], [-11.676, 3.765, 19.569], [-1.843, 4.411, 19.564], [-3.809, 1.14, 19.548], [-5.785, 5.724, 19.521], [-7.752, 2.462, 19.538], [-7.572, -0.999, 20.612], [-9.538, 3.59, 20.63], [-11.5, 0.313, 20.65], [-1.673, 0.969, 20.651], [-3.65, 5.546, 20.618], [-5.614, 2.274, 20.602], [-7.069, 0.935, 20.897], [-9.027, -2.338, 20.917], [-10.992, 2.244, 20.932], [-1.157, 2.896, 20.936], [-3.134, -0.388, 20.885], [-5.1, 4.2, 20.884], [-9.139, 1.116, 21.154], [-11.103, -2.156, 21.166], [-1.276, 6.362, 21.168], [-3.227, 3.074, 21.143], [-5.21, -0.211, 21.125], [-7.173, 4.373, 21.129], [-9.549, -0.836, 22.316], [-11.502, 3.744, 22.335], [-1.661, 4.399, 22.332], [-3.621, 1.099, 22.274], [-5.617, 5.686, 22.283], [-7.594, 2.426, 22.33], [-9.658, 2.611, 22.528], [-11.627, -0.63, 22.586], [-1.783, 0.003, 22.601], [-3.759, 4.562, 22.525], [-5.744, 1.294, 22.477], [-7.697, -1.978, 22.498]]}}], "notes_on_the_results": {"notes": ["in cells 1 and 2 the two interfaces together are rich in the semiconductor's anions, as the search could choose among a face's endings and add atoms; a real contact with fewer to draw on could have another barrier", "the search could add or remove atoms at the chemical potentials given, as if from a reservoir, and the interface energy includes what that gained; had the two crystals been their only source, with pure elements left over or the alloy's proportions shifted, the same cells would give 1.65 J/m², or less if those elements reacted in turn", "along (001) this ordered alloy is a stack of pure planes, and the search tried only three of each face's four endings, so which parent compound's layer meets the contact, and a surplus of up to a plane, may come from that limit or from only a slight preference"]}, "run_times": ["structure search with the learned potential PET-MAD, 3 runs (247 to 268 atoms): 1,164 to 1,342 s each on 16 vCPUs (AMD EPYC).", "r²SCAN relaxation in our DFT code, 2 runs (256 to 268 atoms): 332 to 378 s each on 60 vCPUs (Intel Xeon).", "r²SCAN single point in our DFT code (268 atoms): 772 s on 60 vCPUs (AMD EPYC).", "r²SCAN single point in our DFT code (256 atoms): 219 s on 60 vCPUs (AMD EPYC)."]}